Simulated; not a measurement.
{"series": "The resistance that guests add to the Σ3 (111)[1-10] symmetric tilt boundary of NiAl (CsCl type)", "what_changes": "the guest", "about": "These values are gathered from the members' own records, and the series may have further members that aren't given here. A pair of members is compared in the methods that have both. The methods disagree on it if two put it in opposite orders, each by more than any stated margin, and it's otherwise too close to tell if one is within that margin. Signs are counted likewise. A percentage is null where the mean size is within the margin. Agreement between methods doesn't show that they're right.", "quantities": [{"quantity": "the added specific resistance at 1.76 guests per nm², in fΩ m²", "methods_and_checks": [{"for": ["Ag in place of Al", "Ag in place of Ni", "Al in place of Ni", "B as an interstitial", "C as an interstitial", "Cl in place of Al", "Cl in place of Ni", "Cu in place of Al", "Cu in place of Ni", "F as an interstitial", "H as an interstitial", "Mg in place of Al", "Mg in place of Ni", "Mo in place of Al", "Mo in place of Ni", "N as an interstitial", "Ni in place of Al", "O as an interstitial", "P in place of Al", "P in place of Ni", "Ru in place of Al", "Ru in place of Ni", "S in place of Al", "S in place of Ni", "Si in place of Al", "Si in place of Ni", "Sn in place of Al", "Sn in place of Ni", "Ta in place of Al", "Ta in place of Ni", "Ti in place of Al", "Ti in place of Ni", "W in place of Al", "W in place of Ni", "Zn in place of Al", "Zn in place of Ni"], "about": "Landauer transmission from plane-wave DFT, in r²SCAN, PBEsol and LAK (the meta-GGA of Lebeda, Aschebrock and Kümmel), across one flat, ordered boundary that r²SCAN relaxed from potentials' proposals. The resistance leaves out the perfect crystals' ballistic one. We found no usable measurement of what a known amount of an impurity adds to a boundary's resistance. On elemental metals' clean boundaries this method missed its lab check, as in earlier studies, since real polycrystals resisted up to several times as much. The guests are an ordered array, relaxed from the lowest site that a dilute search found."}, {"for": ["Co in place of Al", "Co in place of Ni", "Mn in place of Al", "Mn in place of Ni"], "about": "The resistance leaves out the perfect crystals' ballistic one. We found no usable measurement of what a known amount of an impurity adds to a boundary's resistance. On elemental metals' clean boundaries this method missed its lab check, as in earlier studies, since real polycrystals resisted up to several times as much. The guests are an ordered array, relaxed from the lowest site that a dilute search found."}], "members": [{"member": "Ag in place of Al", "note": "The clean boundary has 0.7 fΩ m² in r²SCAN. In r²SCAN and PBEsol and LAK this cell or the clean one lacks the second, refined self-consistent run, so their difference is less sure.", "r²SCAN": 0.079, "PBEsol": 0.074, "LAK": 0.096}, {"member": "Ag in place of Ni", "note": "The clean boundary has 0.7 fΩ m² in r²SCAN. In r²SCAN and PBEsol and LAK this cell or the clean one lacks the second, refined self-consistent run, so their difference is less sure.", "r²SCAN": 0.06, "PBEsol": 0.055, "LAK": 0.071}, {"member": "Al in place of Ni", "note": "The clean boundary has 0.7 fΩ m² in r²SCAN. In r²SCAN and PBEsol and LAK this cell or the clean one lacks the second, refined self-consistent run, so their difference is less sure.", "r²SCAN": 0.068, "PBEsol": 0.069, "LAK": 0.065}, {"member": "B as an interstitial", "note": "The clean boundary has 0.7 fΩ m² in r²SCAN. In r²SCAN and PBEsol and LAK this cell or the clean one lacks the second, refined self-consistent run, so their difference is less sure.", "r²SCAN": 0.01, "PBEsol": 0.013, "LAK": 0.015}, {"member": "C as an interstitial", "note": "The clean boundary has 0.7 fΩ m² in r²SCAN. In r²SCAN and PBEsol and LAK this cell or the clean one lacks the second, refined self-consistent run, so their difference is less sure.", "r²SCAN": 0.253, "PBEsol": 0.235, "LAK": 0.276}, {"member": "Cl in place of Al", "note": "The clean boundary has 0.7 fΩ m² in r²SCAN. In r²SCAN and PBEsol and LAK this cell or the clean one lacks the second, refined self-consistent run, so their difference is less sure.", "r²SCAN": 0.447, "PBEsol": 0.43, "LAK": 0.458}, {"member": "Cl in place of Ni", "note": "The clean boundary has 0.7 fΩ m² in r²SCAN. In r²SCAN and PBEsol and LAK this cell or the clean one lacks the second, refined self-consistent run, so their difference is less sure.", "r²SCAN": 0.427, "PBEsol": 0.39, "LAK": 0.463}, {"member": "Co in place of Al", "r²SCAN": 0.209, "PBEsol": 0.381, "LDA": 0.362}, {"member": "Co in place of Ni", "r²SCAN": 0.07, "PBEsol": 0.053, "LDA": 0.05}, {"member": "Cu in place of Al", "note": "The clean boundary has 0.7 fΩ m² in r²SCAN. In r²SCAN the guest hardly binds to this boundary, if at all, so it wouldn't gather there. Its site lies 3.6 Å from the plane, inside a grain. In r²SCAN and PBEsol and LAK this cell or the clean one lacks the second, refined self-consistent run, so their difference is less sure.", "r²SCAN": 0.092, "PBEsol": 0.096, "LAK": 0.1}, {"member": "Cu in place of Ni", "note": "The clean boundary has 0.7 fΩ m² in r²SCAN. In r²SCAN and PBEsol and LAK this cell or the clean one lacks the second, refined self-consistent run, so their difference is less sure.", "r²SCAN": 0.013, "PBEsol": 0.013, "LAK": 0.012}, {"member": "F as an interstitial", "note": "The clean boundary has 0.7 fΩ m² in r²SCAN. In r²SCAN and PBEsol and LAK this cell or the clean one lacks the second, refined self-consistent run, so their difference is less sure.", "r²SCAN": 0.363, "PBEsol": 0.335, "LAK": 0.394}, {"member": "H as an interstitial", "note": "The clean boundary has 0.7 fΩ m² in r²SCAN. In r²SCAN and PBEsol and LAK this cell or the clean one lacks the second, refined self-consistent run, so their difference is less sure.", "r²SCAN": 0.006, "PBEsol": 0.006, "LAK": 0.004}, {"member": "Mg in place of Al", "note": "The clean boundary has 0.7 fΩ m² in r²SCAN. In r²SCAN and PBEsol and LAK this cell or the clean one lacks the second, refined self-consistent run, so their difference is less sure.", "r²SCAN": 0.109, "PBEsol": 0.1, "LAK": 0.124}, {"member": "Mg in place of Ni", "note": "The clean boundary has 0.7 fΩ m² in r²SCAN. In r²SCAN and PBEsol and LAK this cell or the clean one lacks the second, refined self-consistent run, so their difference is less sure.", "r²SCAN": 0.053, "PBEsol": 0.06, "LAK": 0.055}, {"member": "Mn in place of Al", "r²SCAN": 0.119, "PBEsol": 0.144, "LDA": 0.154}, {"member": "Mn in place of Ni", "r²SCAN": 0.167, "PBEsol": 0.3, "LDA": 0.279}, {"member": "Mo in place of Al", "note": "The clean boundary has 0.7 fΩ m² in r²SCAN. In r²SCAN and PBEsol and LAK this cell or the clean one lacks the second, refined self-consistent run, so their difference is less sure.", "r²SCAN": 0.607, "PBEsol": 0.629, "LAK": 0.59}, {"member": "Mo in place of Ni", "note": "The clean boundary has 0.7 fΩ m² in r²SCAN. In r²SCAN and PBEsol and LAK this cell or the clean one lacks the second, refined self-consistent run, so their difference is less sure.", "r²SCAN": 0.315, "PBEsol": 0.31, "LAK": 0.32}, {"member": "N as an interstitial", "note": "The clean boundary has 0.7 fΩ m² in r²SCAN. In r²SCAN and PBEsol and LAK this cell or the clean one lacks the second, refined self-consistent run, so their difference is less sure.", "r²SCAN": 0.151, "PBEsol": 0.134, "LAK": 0.173}, {"member": "Ni in place of Al", "note": "The clean boundary has 0.7 fΩ m² in r²SCAN. In r²SCAN and PBEsol and LAK this cell or the clean one lacks the second, refined self-consistent run, so their difference is less sure.", "r²SCAN": 0.234, "PBEsol": 0.228, "LAK": 0.25}, {"member": "O as an interstitial", "note": "The clean boundary has 0.7 fΩ m² in r²SCAN. In r²SCAN and PBEsol and LAK this cell or the clean one lacks the second, refined self-consistent run, so their difference is less sure.", "r²SCAN": 0.102, "PBEsol": 0.085, "LAK": 0.12}, {"member": "P in place of Al", "note": "The clean boundary has 0.7 fΩ m² in r²SCAN. In r²SCAN and PBEsol and LAK this cell or the clean one lacks the second, refined self-consistent run, so their difference is less sure.", "r²SCAN": 0.092, "PBEsol": 0.089, "LAK": 0.092}, {"member": "P in place of Ni", "note": "The clean boundary has 0.7 fΩ m² in r²SCAN. In r²SCAN and PBEsol and LAK this cell or the clean one lacks the second, refined self-consistent run, so their difference is less sure.", "r²SCAN": 0.313, "PBEsol": 0.299, "LAK": 0.329}, {"member": "Ru in place of Al", "note": "The clean boundary has 0.7 fΩ m² in r²SCAN. In r²SCAN and PBEsol and LAK this cell or the clean one lacks the second, refined self-consistent run, so their difference is less sure.", "r²SCAN": 0.317, "PBEsol": 0.32, "LAK": 0.317}, {"member": "Ru in place of Ni", "note": "The clean boundary has 0.7 fΩ m² in r²SCAN. In r²SCAN and PBEsol and LAK this cell or the clean one lacks the second, refined self-consistent run, so their difference is less sure.", "r²SCAN": 0.109, "PBEsol": 0.108, "LAK": 0.117}, {"member": "S in place of Al", "note": "The clean boundary has 0.7 fΩ m² in r²SCAN. In r²SCAN and PBEsol and LAK this cell or the clean one lacks the second, refined self-consistent run, so their difference is less sure.", "r²SCAN": 0.196, "PBEsol": 0.191, "LAK": 0.196}, {"member": "S in place of Ni", "note": "The clean boundary has 0.7 fΩ m² in r²SCAN. In r²SCAN and PBEsol and LAK this cell or the clean one lacks the second, refined self-consistent run, so their difference is less sure.", "r²SCAN": 0.449, "PBEsol": 0.424, "LAK": 0.476}, {"member": "Si in place of Al", "note": "The clean boundary has 0.7 fΩ m² in r²SCAN. In r²SCAN and PBEsol and LAK this cell or the clean one lacks the second, refined self-consistent run, so their difference is less sure.", "r²SCAN": 0.031, "PBEsol": 0.03, "LAK": 0.032}, {"member": "Si in place of Ni", "note": "The clean boundary has 0.7 fΩ m² in r²SCAN. In r²SCAN and PBEsol and LAK this cell or the clean one lacks the second, refined self-consistent run, so their difference is less sure.", "r²SCAN": 0.146, "PBEsol": 0.144, "LAK": 0.142}, {"member": "Sn in place of Al", "note": "The clean boundary has 0.7 fΩ m² in r²SCAN. In r²SCAN and PBEsol and LAK this cell or the clean one lacks the second, refined self-consistent run, so their difference is less sure.", "r²SCAN": 0.004, "PBEsol": 0.006, "LAK": 0.002}, {"member": "Sn in place of Ni", "note": "The clean boundary has 0.7 fΩ m² in r²SCAN. In r²SCAN and PBEsol and LAK this cell or the clean one lacks the second, refined self-consistent run, so their difference is less sure.", "r²SCAN": 0.129, "PBEsol": 0.124, "LAK": 0.122}, {"member": "Ta in place of Al", "note": "The clean boundary has 0.7 fΩ m² in r²SCAN. In r²SCAN and PBEsol and LAK this cell or the clean one lacks the second, refined self-consistent run, so their difference is less sure.", "r²SCAN": 0.537, "PBEsol": 0.547, "LAK": 0.528}, {"member": "Ta in place of Ni", "note": "The clean boundary has 0.7 fΩ m² in r²SCAN. In r²SCAN and PBEsol and LAK this cell or the clean one lacks the second, refined self-consistent run, so their difference is less sure.", "r²SCAN": 0.746, "PBEsol": 0.724, "LAK": 0.764}, {"member": "Ti in place of Al", "note": "The clean boundary has 0.7 fΩ m² in r²SCAN. In r²SCAN and PBEsol and LAK this cell or the clean one lacks the second, refined self-consistent run, so their difference is less sure.", "r²SCAN": 0.121, "PBEsol": 0.128, "LAK": 0.111}, {"member": "Ti in place of Ni", "note": "The clean boundary has 0.7 fΩ m² in r²SCAN. In r²SCAN and PBEsol and LAK this cell or the clean one lacks the second, refined self-consistent run, so their difference is less sure.", "r²SCAN": 0.564, "PBEsol": 0.611, "LAK": 0.532}, {"member": "W in place of Al", "note": "The clean boundary has 0.7 fΩ m² in r²SCAN. In r²SCAN and PBEsol and LAK this cell or the clean one lacks the second, refined self-consistent run, so their difference is less sure.", "r²SCAN": 0.649, "PBEsol": 0.668, "LAK": 0.632}, {"member": "W in place of Ni", "note": "The clean boundary has 0.7 fΩ m² in r²SCAN. In r²SCAN and PBEsol and LAK this cell or the clean one lacks the second, refined self-consistent run, so their difference is less sure.", "r²SCAN": 0.383, "PBEsol": 0.372, "LAK": 0.404}, {"member": "Zn in place of Al", "note": "The clean boundary has 0.7 fΩ m² in r²SCAN. In r²SCAN the guest hardly binds to this boundary, if at all, so it wouldn't gather there. Its site lies 3.5 Å from the plane, inside a grain. In r²SCAN and PBEsol and LAK this cell or the clean one lacks the second, refined self-consistent run, so their difference is less sure.", "r²SCAN": 0.031, "PBEsol": 0.032, "LAK": 0.032}, {"member": "Zn in place of Ni", "note": "The clean boundary has 0.7 fΩ m² in r²SCAN. In r²SCAN and PBEsol and LAK this cell or the clean one lacks the second, refined self-consistent run, so their difference is less sure.", "r²SCAN": 0.037, "PBEsol": 0.038, "LAK": 0.038}], "agreement": {"margin": 0.021, "PBEsol against r²SCAN": {"on_each_member's_sign": {"agree": 36, "disagree": 0, "too_close_to_tell": 4}, "on_each_pair's_order": {"agree": 693, "disagree": 9, "too_close_to_tell": 78}, "mean_difference": 0.00468, "mean_absolute_difference_as_percent_of_the_mean_size": 8.3, "mean_absolute_difference_in_changes_between_members_as_percent_of_their_mean_size": 13.8}, "LAK against r²SCAN": {"on_each_member's_sign": {"agree": 32, "disagree": 0, "too_close_to_tell": 4}, "on_each_pair's_order": {"agree": 575, "disagree": 0, "too_close_to_tell": 55}, "mean_difference": 0.00581, "mean_absolute_difference_as_percent_of_the_mean_size": 5.1, "mean_absolute_difference_in_changes_between_members_as_percent_of_their_mean_size": 7.0}, "LDA against r²SCAN": {"on_each_member's_sign": {"agree": 4, "disagree": 0}, "on_each_pair's_order": {"agree": 6, "disagree": 0}, "mean_difference": 0.07, "mean_absolute_difference_as_percent_of_the_mean_size": 56.6, "mean_absolute_difference_in_changes_between_members_as_percent_of_their_mean_size": 128.2}}}, {"quantity": "the added specific resistance at 3.52 guests per nm², in fΩ m²", "methods_and_checks": [{"for": ["Ag in place of Al", "Ag in place of Ni", "Al in place of Ni", "B as an interstitial", "C as an interstitial", "Cl in place of Al", "Cl in place of Ni", "Cu in place of Al", "Cu in place of Ni", "H as an interstitial", "Mg in place of Al", "Mg in place of Ni", "Mo in place of Al", "Mo in place of Ni", "N as an interstitial", "Ni in place of Al", "O as an interstitial", "P in place of Al", "P in place of Ni", "Ru in place of Al", "Ru in place of Ni", "S in place of Al", "S in place of Ni", "Si in place of Al", "Si in place of Ni", "Sn in place of Al", "Sn in place of Ni", "Ta in place of Al", "Ta in place of Ni", "Ti in place of Al", "Ti in place of Ni", "W in place of Al", "W in place of Ni", "Zn in place of Al", "Zn in place of Ni"], "about": "Landauer transmission from plane-wave DFT, in r²SCAN, PBEsol and LAK (the meta-GGA of Lebeda, Aschebrock and Kümmel), across one flat, ordered boundary that r²SCAN relaxed from potentials' proposals. The resistance leaves out the perfect crystals' ballistic one. We found no usable measurement of what a known amount of an impurity adds to a boundary's resistance. On elemental metals' clean boundaries this method missed its lab check, as in earlier studies, since real polycrystals resisted up to several times as much. The guests are an ordered array, relaxed from the lowest site that a dilute search found."}, {"for": ["Co in place of Al", "Co in place of Ni", "Mn in place of Al", "Mn in place of Ni"], "about": "The resistance leaves out the perfect crystals' ballistic one. We found no usable measurement of what a known amount of an impurity adds to a boundary's resistance. On elemental metals' clean boundaries this method missed its lab check, as in earlier studies, since real polycrystals resisted up to several times as much. The guests are an ordered array, relaxed from the lowest site that a dilute search found."}], "members": [{"member": "Ag in place of Al", "note": "The clean boundary has 0.7 fΩ m² in r²SCAN. In r²SCAN and PBEsol and LAK this cell or the clean one lacks the second, refined self-consistent run, so their difference is less sure.", "r²SCAN": 0.136, "PBEsol": 0.126, "LAK": 0.159}, {"member": "Ag in place of Ni", "note": "The clean boundary has 0.7 fΩ m² in r²SCAN. In r²SCAN and PBEsol and LAK this cell or the clean one lacks the second, refined self-consistent run, so their difference is less sure.", "r²SCAN": 0.144, "PBEsol": 0.127, "LAK": 0.162}, {"member": "Al in place of Ni", "note": "The clean boundary has 0.7 fΩ m² in r²SCAN. In r²SCAN and PBEsol and LAK this cell or the clean one lacks the second, refined self-consistent run, so their difference is less sure.", "r²SCAN": 0.222, "PBEsol": 0.217, "LAK": 0.218}, {"member": "B as an interstitial", "note": "The clean boundary has 0.7 fΩ m² in r²SCAN. In r²SCAN and PBEsol and LAK this cell or the clean one lacks the second, refined self-consistent run, so their difference is less sure.", "r²SCAN": 0.16, "PBEsol": 0.157, "LAK": 0.173}, {"member": "C as an interstitial", "note": "The clean boundary has 0.7 fΩ m² in r²SCAN. In r²SCAN and PBEsol and LAK this cell or the clean one lacks the second, refined self-consistent run, so their difference is less sure.", "r²SCAN": 0.092, "PBEsol": 0.082, "LAK": 0.105}, {"member": "Cl in place of Al", "note": "The clean boundary has 0.7 fΩ m² in r²SCAN. From its start at the searched site the grains slid by 0.2 Å, and neighbours' distances changed by up to 0.7 Å. So the boundary has changed its form, and the added resistance includes that. In r²SCAN and PBEsol and LAK this cell or the clean one lacks the second, refined self-consistent run, so their difference is less sure.", "r²SCAN": 0.517, "PBEsol": 0.478, "LAK": 0.552}, {"member": "Cl in place of Ni", "note": "The clean boundary has 0.7 fΩ m² in r²SCAN. From its start at the searched site the grains slid by 0.8 Å, and neighbours' distances changed by up to 1.0 Å. So the boundary has changed its form, and the added resistance includes that. In r²SCAN and PBEsol and LAK this cell or the clean one lacks the second, refined self-consistent run, so their difference is less sure.", "r²SCAN": 1.3, "PBEsol": 1.14, "LAK": 1.45}, {"member": "Co in place of Al", "r²SCAN": 0.328, "PBEsol": 0.534, "LDA": 0.509}, {"member": "Co in place of Ni", "r²SCAN": 0.182, "PBEsol": 0.108, "LDA": 0.101}, {"member": "Cu in place of Al", "note": "The clean boundary has 0.7 fΩ m² in r²SCAN. In r²SCAN the guest hardly binds to this boundary, if at all, so it wouldn't gather there. Its site lies 3.6 Å from the plane, inside a grain. In r²SCAN and PBEsol and LAK this cell or the clean one lacks the second, refined self-consistent run, so their difference is less sure.", "r²SCAN": 0.196, "PBEsol": 0.195, "LAK": 0.213}, {"member": "Cu in place of Ni", "note": "The clean boundary has 0.7 fΩ m² in r²SCAN. In r²SCAN and PBEsol and LAK this cell or the clean one lacks the second, refined self-consistent run, so their difference is less sure.", "r²SCAN": 0.037, "PBEsol": 0.036, "LAK": 0.035}, {"member": "H as an interstitial", "note": "The clean boundary has 0.7 fΩ m² in r²SCAN. In r²SCAN and PBEsol and LAK this cell or the clean one lacks the second, refined self-consistent run, so their difference is less sure.", "r²SCAN": 0.03, "PBEsol": 0.024, "LAK": 0.031}, {"member": "Mg in place of Al", "note": "The clean boundary has 0.7 fΩ m² in r²SCAN. In r²SCAN and PBEsol and LAK this cell or the clean one lacks the second, refined self-consistent run, so their difference is less sure.", "r²SCAN": 0.267, "PBEsol": 0.239, "LAK": 0.293}, {"member": "Mg in place of Ni", "note": "The clean boundary has 0.7 fΩ m² in r²SCAN. From its start at the searched site the grains slid by 0.2 Å, and neighbours' distances changed by up to 0.7 Å. So the boundary has changed its form, and the added resistance includes that. In r²SCAN and PBEsol and LAK this cell or the clean one lacks the second, refined self-consistent run, so their difference is less sure.", "r²SCAN": 0.198, "PBEsol": 0.195, "LAK": 0.209}, {"member": "Mn in place of Al", "r²SCAN": 0.267, "PBEsol": 0.314, "LDA": 0.33}, {"member": "Mn in place of Ni", "r²SCAN": 0.361, "PBEsol": 0.44, "LDA": 0.44}, {"member": "Mo in place of Al", "note": "The clean boundary has 0.7 fΩ m² in r²SCAN. In r²SCAN and PBEsol and LAK this cell or the clean one lacks the second, refined self-consistent run, so their difference is less sure.", "r²SCAN": 0.402, "PBEsol": 0.402, "LAK": 0.422}, {"member": "Mo in place of Ni", "note": "The clean boundary has 0.7 fΩ m² in r²SCAN. In r²SCAN and PBEsol and LAK this cell or the clean one lacks the second, refined self-consistent run, so their difference is less sure.", "r²SCAN": 0.408, "PBEsol": 0.383, "LAK": 0.425}, {"member": "N as an interstitial", "note": "The clean boundary has 0.7 fΩ m² in r²SCAN. In r²SCAN and PBEsol and LAK this cell or the clean one lacks the second, refined self-consistent run, so their difference is less sure.", "r²SCAN": 0.139, "PBEsol": 0.121, "LAK": 0.168}, {"member": "Ni in place of Al", "note": "The clean boundary has 0.7 fΩ m² in r²SCAN. In r²SCAN and PBEsol and LAK this cell or the clean one lacks the second, refined self-consistent run, so their difference is less sure.", "r²SCAN": 0.367, "PBEsol": 0.354, "LAK": 0.401}, {"member": "O as an interstitial", "note": "The clean boundary has 0.7 fΩ m² in r²SCAN. In r²SCAN and PBEsol and LAK this cell or the clean one lacks the second, refined self-consistent run, so their difference is less sure.", "r²SCAN": 0.203, "PBEsol": 0.184, "LAK": 0.229}, {"member": "P in place of Al", "note": "The clean boundary has 0.7 fΩ m² in r²SCAN. In r²SCAN and PBEsol and LAK this cell or the clean one lacks the second, refined self-consistent run, so their difference is less sure.", "r²SCAN": 0.224, "PBEsol": 0.223, "LAK": 0.215}, {"member": "P in place of Ni", "note": "The clean boundary has 0.7 fΩ m² in r²SCAN. In r²SCAN and PBEsol and LAK this cell or the clean one lacks the second, refined self-consistent run, so their difference is less sure.", "r²SCAN": 0.456, "PBEsol": 0.417, "LAK": 0.494}, {"member": "Ru in place of Al", "note": "The clean boundary has 0.7 fΩ m² in r²SCAN. In r²SCAN and PBEsol and LAK this cell or the clean one lacks the second, refined self-consistent run, so their difference is less sure.", "r²SCAN": 0.196, "PBEsol": 0.212, "LAK": 0.178}, {"member": "Ru in place of Ni", "note": "The clean boundary has 0.7 fΩ m² in r²SCAN. In r²SCAN and PBEsol and LAK this cell or the clean one lacks the second, refined self-consistent run, so their difference is less sure.", "r²SCAN": 0.204, "PBEsol": 0.192, "LAK": 0.219}, {"member": "S in place of Al", "note": "The clean boundary has 0.7 fΩ m² in r²SCAN. In r²SCAN and PBEsol and LAK this cell or the clean one lacks the second, refined self-consistent run, so their difference is less sure.", "r²SCAN": 0.452, "PBEsol": 0.438, "LAK": 0.464}, {"member": "S in place of Ni", "note": "The clean boundary has 0.7 fΩ m² in r²SCAN. From its start at the searched site the grains slid by 0.4 Å, and neighbours' distances changed by up to 0.5 Å. So the boundary has changed its form, and the added resistance includes that. In r²SCAN and PBEsol and LAK this cell or the clean one lacks the second, refined self-consistent run, so their difference is less sure.", "r²SCAN": 0.702, "PBEsol": 0.607, "LAK": 0.779}, {"member": "Si in place of Al", "note": "The clean boundary has 0.7 fΩ m² in r²SCAN. In r²SCAN and PBEsol and LAK this cell or the clean one lacks the second, refined self-consistent run, so their difference is less sure.", "r²SCAN": 0.086, "PBEsol": 0.084, "LAK": 0.083}, {"member": "Si in place of Ni", "note": "The clean boundary has 0.7 fΩ m² in r²SCAN. In r²SCAN and PBEsol and LAK this cell or the clean one lacks the second, refined self-consistent run, so their difference is less sure.", "r²SCAN": 0.38, "PBEsol": 0.365, "LAK": 0.388}, {"member": "Sn in place of Al", "note": "The clean boundary has 0.7 fΩ m² in r²SCAN. In r²SCAN and PBEsol and LAK this cell or the clean one lacks the second, refined self-consistent run, so their difference is less sure.", "r²SCAN": 0.002, "PBEsol": 0.004, "LAK": -0.002}, {"member": "Sn in place of Ni", "note": "The clean boundary has 0.7 fΩ m² in r²SCAN. In r²SCAN and PBEsol and LAK this cell or the clean one lacks the second, refined self-consistent run, so their difference is less sure.", "r²SCAN": 0.419, "PBEsol": 0.4, "LAK": 0.428}, {"member": "Ta in place of Al", "note": "The clean boundary has 0.7 fΩ m² in r²SCAN. In r²SCAN and PBEsol and LAK this cell or the clean one lacks the second, refined self-consistent run, so their difference is less sure.", "r²SCAN": 0.846, "PBEsol": 0.819, "LAK": 0.88}, {"member": "Ta in place of Ni", "note": "The clean boundary has 0.7 fΩ m² in r²SCAN. From its start at the searched site the grains slid by 0.3 Å, and neighbours' distances changed by up to 0.9 Å. So the boundary has changed its form, and the added resistance includes that. In r²SCAN and PBEsol and LAK this cell or the clean one lacks the second, refined self-consistent run, so their difference is less sure.", "r²SCAN": 0.848, "PBEsol": 0.799, "LAK": 0.91}, {"member": "Ti in place of Al", "note": "The clean boundary has 0.7 fΩ m² in r²SCAN. In r²SCAN and PBEsol and LAK this cell or the clean one lacks the second, refined self-consistent run, so their difference is less sure.", "r²SCAN": 0.23, "PBEsol": 0.24, "LAK": 0.215}, {"member": "Ti in place of Ni", "note": "The clean boundary has 0.7 fΩ m² in r²SCAN. From its start at the searched site the grains slid by 0.3 Å, and neighbours' distances changed by up to 0.9 Å. So the boundary has changed its form, and the added resistance includes that. In r²SCAN and PBEsol and LAK this cell or the clean one lacks the second, refined self-consistent run, so their difference is less sure.", "r²SCAN": 0.98, "PBEsol": 0.929, "LAK": 1.01}, {"member": "W in place of Al", "note": "The clean boundary has 0.7 fΩ m² in r²SCAN. In r²SCAN and PBEsol and LAK this cell or the clean one lacks the second, refined self-consistent run, so their difference is less sure.", "r²SCAN": 0.543, "PBEsol": 0.536, "LAK": 0.587}, {"member": "W in place of Ni", "note": "The clean boundary has 0.7 fΩ m² in r²SCAN. In r²SCAN and PBEsol and LAK this cell or the clean one lacks the second, refined self-consistent run, so their difference is less sure.", "r²SCAN": 0.541, "PBEsol": 0.506, "LAK": 0.586}, {"member": "Zn in place of Al", "note": "The clean boundary has 0.7 fΩ m² in r²SCAN. In r²SCAN the guest hardly binds to this boundary, if at all, so it wouldn't gather there. Its site lies 3.5 Å from the plane, inside a grain. In r²SCAN and PBEsol and LAK this cell or the clean one lacks the second, refined self-consistent run, so their difference is less sure.", "r²SCAN": 0.083, "PBEsol": 0.084, "LAK": 0.087}, {"member": "Zn in place of Ni", "note": "The clean boundary has 0.7 fΩ m² in r²SCAN. In r²SCAN and PBEsol and LAK this cell or the clean one lacks the second, refined self-consistent run, so their difference is less sure.", "r²SCAN": 0.109, "PBEsol": 0.108, "LAK": 0.105}], "agreement": {"margin": 0.021, "PBEsol against r²SCAN": {"on_each_member's_sign": {"agree": 38, "disagree": 0, "too_close_to_tell": 1}, "on_each_pair's_order": {"agree": 668, "disagree": 15, "too_close_to_tell": 58}, "mean_difference": -0.0112, "mean_absolute_difference_as_percent_of_the_mean_size": 8.8, "mean_absolute_difference_in_changes_between_members_as_percent_of_their_mean_size": 15.5}, "LAK against r²SCAN": {"on_each_member's_sign": {"agree": 34, "disagree": 0, "too_close_to_tell": 1}, "on_each_pair's_order": {"agree": 546, "disagree": 0, "too_close_to_tell": 49}, "mean_difference": 0.0215, "mean_absolute_difference_as_percent_of_the_mean_size": 7.2, "mean_absolute_difference_in_changes_between_members_as_percent_of_their_mean_size": 9.6}, "LDA against r²SCAN": {"on_each_member's_sign": {"agree": 4, "disagree": 0}, "on_each_pair's_order": {"agree": 5, "disagree": 1}, "mean_difference": 0.0605, "mean_absolute_difference_as_percent_of_the_mean_size": 35.5, "mean_absolute_difference_in_changes_between_members_as_percent_of_their_mean_size": 134.1}}}, {"quantity": "the added specific resistance at 7.04 guests per nm², in fΩ m²", "methods_and_checks": [{"for": ["Ag in place of Al", "Ag in place of Ni", "Al in place of Ni", "B as an interstitial", "C as an interstitial", "Cl in place of Al", "Cl in place of Ni", "Cu in place of Al", "Cu in place of Ni", "H as an interstitial", "Mg in place of Al", "Mg in place of Ni", "Mo in place of Al", "Mo in place of Ni", "N as an interstitial", "Ni in place of Al", "O as an interstitial", "P in place of Al", "P in place of Ni", "Ru in place of Al", "Ru in place of Ni", "S in place of Al", "S in place of Ni", "Si in place of Al", "Si in place of Ni", "Sn in place of Al", "Sn in place of Ni", "Ta in place of Al", "Ta in place of Ni", "Ti in place of Al", "Ti in place of Ni", "W in place of Al", "W in place of Ni", "Zn in place of Al", "Zn in place of Ni"], "about": "Landauer transmission from plane-wave DFT, in r²SCAN, PBEsol and LAK (the meta-GGA of Lebeda, Aschebrock and Kümmel), across one flat, ordered boundary that r²SCAN relaxed from potentials' proposals. The resistance leaves out the perfect crystals' ballistic one. We found no usable measurement of what a known amount of an impurity adds to a boundary's resistance. On elemental metals' clean boundaries this method missed its lab check, as in earlier studies, since real polycrystals resisted up to several times as much. The guests are an ordered array, relaxed from the lowest site that a dilute search found."}, {"for": ["Co in place of Al", "Co in place of Ni", "Mn in place of Al", "Mn in place of Ni"], "about": "The resistance leaves out the perfect crystals' ballistic one. We found no usable measurement of what a known amount of an impurity adds to a boundary's resistance. On elemental metals' clean boundaries this method missed its lab check, as in earlier studies, since real polycrystals resisted up to several times as much. The guests are an ordered array, relaxed from the lowest site that a dilute search found."}], "members": [{"member": "Ag in place of Al", "note": "The clean boundary has 0.7 fΩ m² in r²SCAN. In r²SCAN and PBEsol and LAK this cell or the clean one lacks the second, refined self-consistent run, so their difference is less sure.", "r²SCAN": 0.125, "PBEsol": 0.136, "LAK": 0.132}, {"member": "Ag in place of Ni", "note": "The clean boundary has 0.7 fΩ m² in r²SCAN. In r²SCAN and PBEsol and LAK this cell or the clean one lacks the second, refined self-consistent run, so their difference is less sure.", "r²SCAN": 0.542, "PBEsol": 0.51, "LAK": 0.607}, {"member": "Al in place of Ni", "note": "The clean boundary has 0.7 fΩ m² in r²SCAN. In r²SCAN and PBEsol and LAK this cell or the clean one lacks the second, refined self-consistent run, so their difference is less sure.", "r²SCAN": 0.744, "PBEsol": 0.663, "LAK": 0.789}, {"member": "B as an interstitial", "note": "The clean boundary has 0.7 fΩ m² in r²SCAN. From its start at the searched site the grains slid by 1.3 Å, and neighbours' distances changed by up to 1.5 Å. So the boundary has changed its form, and the added resistance includes that. In r²SCAN and PBEsol and LAK this cell or the clean one lacks the second, refined self-consistent run, so their difference is less sure.", "r²SCAN": 0.448, "PBEsol": 0.445, "LAK": 0.451}, {"member": "C as an interstitial", "note": "The clean boundary has 0.7 fΩ m² in r²SCAN. In r²SCAN and PBEsol and LAK this cell or the clean one lacks the second, refined self-consistent run, so their difference is less sure.", "r²SCAN": 0.356, "PBEsol": 0.332, "LAK": 0.389}, {"member": "Cl in place of Al", "note": "The clean boundary has 0.7 fΩ m² in r²SCAN. From its start at the searched site the grains slid by 1.8 Å, and neighbours' distances changed by up to 2.5 Å. So the boundary has changed its form, and the added resistance includes that. The guests push the grains 1.9 Å further apart, so they may have parted them, and no method here has dispersion. In r²SCAN and PBEsol and LAK this cell or the clean one lacks the second, refined self-consistent run, so their difference is less sure.", "r²SCAN": 5.34, "PBEsol": 4.55, "LAK": 5.89}, {"member": "Cl in place of Ni", "note": "The clean boundary has 0.7 fΩ m² in r²SCAN. From its start at the searched site the grains slid by 2.3 Å, and neighbours' distances changed by up to 3.0 Å. So the boundary has changed its form, and the added resistance includes that. The guests push the grains 2.5 Å further apart, so they may have parted them, and no method here has dispersion. In r²SCAN and PBEsol and LAK this cell or the clean one lacks the second, refined self-consistent run, so their difference is less sure.", "r²SCAN": 13.7, "PBEsol": 10.1, "LAK": 16.0}, {"member": "Co in place of Al", "r²SCAN": 0.4, "PBEsol": 0.797, "LDA": 0.82}, {"member": "Co in place of Ni", "r²SCAN": 0.473, "PBEsol": 0.243, "LDA": 0.231}, {"member": "Cu in place of Al", "note": "The clean boundary has 0.7 fΩ m² in r²SCAN. In r²SCAN the guest hardly binds to this boundary, if at all, so it wouldn't gather there. Its site lies 3.6 Å from the plane, inside a grain. In r²SCAN and PBEsol and LAK this cell or the clean one lacks the second, refined self-consistent run, so their difference is less sure.", "r²SCAN": 0.33, "PBEsol": 0.328, "LAK": 0.36}, {"member": "Cu in place of Ni", "note": "The clean boundary has 0.7 fΩ m² in r²SCAN. In r²SCAN and PBEsol and LAK this cell or the clean one lacks the second, refined self-consistent run, so their difference is less sure.", "r²SCAN": 0.091, "PBEsol": 0.091, "LAK": 0.082}, {"member": "H as an interstitial", "note": "The clean boundary has 0.7 fΩ m² in r²SCAN. In r²SCAN and PBEsol and LAK this cell or the clean one lacks the second, refined self-consistent run, so their difference is less sure.", "r²SCAN": 0.082, "PBEsol": 0.078, "LAK": 0.078}, {"member": "Mg in place of Al", "note": "The clean boundary has 0.7 fΩ m² in r²SCAN. In r²SCAN and PBEsol and LAK this cell or the clean one lacks the second, refined self-consistent run, so their difference is less sure.", "r²SCAN": 0.671, "PBEsol": 0.617, "LAK": 0.751}, {"member": "Mg in place of Ni", "note": "The clean boundary has 0.7 fΩ m² in r²SCAN. From its start at the searched site the grains slid by 0.0 Å, and neighbours' distances changed by up to 1.0 Å. So the boundary has changed its form, and the added resistance includes that. In r²SCAN and PBEsol and LAK this cell or the clean one lacks the second, refined self-consistent run, so their difference is less sure.", "r²SCAN": 1.11, "PBEsol": 1.05, "LAK": 1.18}, {"member": "Mn in place of Al", "r²SCAN": 0.638, "PBEsol": 0.705, "LDA": 0.703}, {"member": "Mn in place of Ni", "r²SCAN": 0.752, "PBEsol": 0.525, "LDA": 0.428}, {"member": "Mo in place of Al", "note": "The clean boundary has 0.7 fΩ m² in r²SCAN. In r²SCAN and PBEsol and LAK this cell or the clean one lacks the second, refined self-consistent run, so their difference is less sure.", "r²SCAN": 0.804, "PBEsol": 0.783, "LAK": 0.837}, {"member": "Mo in place of Ni", "note": "The clean boundary has 0.7 fΩ m² in r²SCAN. In r²SCAN and PBEsol and LAK this cell or the clean one lacks the second, refined self-consistent run, so their difference is less sure.", "r²SCAN": -0.061, "PBEsol": -0.031, "LAK": -0.071}, {"member": "N as an interstitial", "note": "The clean boundary has 0.7 fΩ m² in r²SCAN. In r²SCAN and PBEsol and LAK this cell or the clean one lacks the second, refined self-consistent run, so their difference is less sure.", "r²SCAN": 0.318, "PBEsol": 0.305, "LAK": 0.322}, {"member": "Ni in place of Al", "note": "The clean boundary has 0.7 fΩ m² in r²SCAN. In r²SCAN and PBEsol and LAK this cell or the clean one lacks the second, refined self-consistent run, so their difference is less sure.", "r²SCAN": 0.56, "PBEsol": 0.543, "LAK": 0.592}, {"member": "O as an interstitial", "note": "The clean boundary has 0.7 fΩ m² in r²SCAN. In r²SCAN and PBEsol and LAK this cell or the clean one lacks the second, refined self-consistent run, so their difference is less sure.", "r²SCAN": 0.231, "PBEsol": 0.215, "LAK": 0.248}, {"member": "P in place of Al", "note": "The clean boundary has 0.7 fΩ m² in r²SCAN. In r²SCAN and PBEsol and LAK this cell or the clean one lacks the second, refined self-consistent run, so their difference is less sure.", "r²SCAN": 0.803, "PBEsol": 0.724, "LAK": 0.799}, {"member": "P in place of Ni", "note": "The clean boundary has 0.7 fΩ m² in r²SCAN. From its start at the searched site the grains slid by 2.4 Å, and neighbours' distances changed by up to 2.4 Å. So the boundary has changed its form, and the added resistance includes that. In r²SCAN and PBEsol and LAK this cell or the clean one lacks the second, refined self-consistent run, so their difference is less sure.", "r²SCAN": 0.336, "PBEsol": 0.288, "LAK": 0.359}, {"member": "Ru in place of Al", "note": "The clean boundary has 0.7 fΩ m² in r²SCAN. In r²SCAN and PBEsol and LAK this cell or the clean one lacks the second, refined self-consistent run, so their difference is less sure.", "r²SCAN": -0.066, "PBEsol": -0.032, "LAK": -0.073}, {"member": "Ru in place of Ni", "note": "The clean boundary has 0.7 fΩ m² in r²SCAN. In r²SCAN and PBEsol and LAK this cell or the clean one lacks the second, refined self-consistent run, so their difference is less sure.", "r²SCAN": 0.404, "PBEsol": 0.36, "LAK": 0.47}, {"member": "S in place of Al", "note": "The clean boundary has 0.7 fΩ m² in r²SCAN. From its start at the searched site the grains slid by 1.0 Å, and neighbours' distances changed by up to 1.2 Å. So the boundary has changed its form, and the added resistance includes that. In r²SCAN and PBEsol and LAK this cell or the clean one lacks the second, refined self-consistent run, so their difference is less sure.", "r²SCAN": 1.07, "PBEsol": 0.922, "LAK": 1.22}, {"member": "S in place of Ni", "note": "The clean boundary has 0.7 fΩ m² in r²SCAN. From its start at the searched site the grains slid by 0.2 Å, and neighbours' distances changed by up to 1.6 Å. So the boundary has changed its form, and the added resistance includes that. The guests push the grains 1.6 Å further apart, so they may have parted them, and no method here has dispersion. In r²SCAN and PBEsol and LAK this cell or the clean one lacks the second, refined self-consistent run, so their difference is less sure.", "r²SCAN": 4.95, "PBEsol": 3.98, "LAK": 5.84}, {"member": "Si in place of Al", "note": "The clean boundary has 0.7 fΩ m² in r²SCAN. In r²SCAN and PBEsol and LAK this cell or the clean one lacks the second, refined self-consistent run, so their difference is less sure.", "r²SCAN": 0.213, "PBEsol": 0.213, "LAK": 0.201}, {"member": "Si in place of Ni", "note": "The clean boundary has 0.7 fΩ m² in r²SCAN. In r²SCAN and PBEsol and LAK this cell or the clean one lacks the second, refined self-consistent run, so their difference is less sure.", "r²SCAN": 1.03, "PBEsol": 0.912, "LAK": 1.12}, {"member": "Sn in place of Al", "note": "The clean boundary has 0.7 fΩ m² in r²SCAN. In r²SCAN and PBEsol and LAK this cell or the clean one lacks the second, refined self-consistent run, so their difference is less sure.", "r²SCAN": -0.059, "PBEsol": -0.051, "LAK": -0.061}, {"member": "Sn in place of Ni", "note": "The clean boundary has 0.7 fΩ m² in r²SCAN. From its start at the searched site the grains slid by 0.0 Å, and neighbours' distances changed by up to 1.1 Å. So the boundary has changed its form, and the added resistance includes that. In r²SCAN and PBEsol and LAK this cell or the clean one lacks the second, refined self-consistent run, so their difference is less sure.", "r²SCAN": 0.457, "PBEsol": 0.422, "LAK": 0.482}, {"member": "Ta in place of Al", "note": "The clean boundary has 0.7 fΩ m² in r²SCAN. In r²SCAN and PBEsol and LAK this cell or the clean one lacks the second, refined self-consistent run, so their difference is less sure.", "r²SCAN": 1.91, "PBEsol": 1.73, "LAK": 2.0}, {"member": "Ta in place of Ni", "note": "The clean boundary has 0.7 fΩ m² in r²SCAN. From its start at the searched site the grains slid by 0.0 Å, and neighbours' distances changed by up to 0.8 Å. So the boundary has changed its form, and the added resistance includes that. In r²SCAN and PBEsol and LAK this cell or the clean one lacks the second, refined self-consistent run, so their difference is less sure.", "r²SCAN": 1.17, "PBEsol": 1.03, "LAK": 1.3}, {"member": "Ti in place of Al", "note": "The clean boundary has 0.7 fΩ m² in r²SCAN. In r²SCAN and PBEsol and LAK this cell or the clean one lacks the second, refined self-consistent run, so their difference is less sure.", "r²SCAN": 0.597, "PBEsol": 0.625, "LAK": 0.567}, {"member": "Ti in place of Ni", "note": "The clean boundary has 0.7 fΩ m² in r²SCAN. From its start at the searched site the grains slid by 0.0 Å, and neighbours' distances changed by up to 0.8 Å. So the boundary has changed its form, and the added resistance includes that. In r²SCAN and PBEsol and LAK this cell or the clean one lacks the second, refined self-consistent run, so their difference is less sure.", "r²SCAN": 2.91, "PBEsol": 2.47, "LAK": 3.17}, {"member": "W in place of Al", "note": "The clean boundary has 0.7 fΩ m² in r²SCAN. In r²SCAN and PBEsol and LAK this cell or the clean one lacks the second, refined self-consistent run, so their difference is less sure.", "r²SCAN": 0.788, "PBEsol": 0.774, "LAK": 0.792}, {"member": "W in place of Ni", "note": "The clean boundary has 0.7 fΩ m² in r²SCAN. In r²SCAN and PBEsol and LAK this cell or the clean one lacks the second, refined self-consistent run, so their difference is less sure.", "r²SCAN": -0.077, "PBEsol": -0.047, "LAK": -0.09}, {"member": "Zn in place of Al", "note": "The clean boundary has 0.7 fΩ m² in r²SCAN. In r²SCAN the guest hardly binds to this boundary, if at all, so it wouldn't gather there. Its site lies 3.5 Å from the plane, inside a grain. In r²SCAN and PBEsol and LAK this cell or the clean one lacks the second, refined self-consistent run, so their difference is less sure.", "r²SCAN": 0.186, "PBEsol": 0.187, "LAK": 0.2}, {"member": "Zn in place of Ni", "note": "The clean boundary has 0.7 fΩ m² in r²SCAN. In r²SCAN and PBEsol and LAK this cell or the clean one lacks the second, refined self-consistent run, so their difference is less sure.", "r²SCAN": 0.261, "PBEsol": 0.245, "LAK": 0.269}], "agreement": {"margin": 0.021, "PBEsol against r²SCAN": {"on_each_member's_sign": {"agree": 39, "disagree": 0}, "on_each_pair's_order": {"agree": 689, "disagree": 23, "too_close_to_tell": 29}, "mean_difference": -0.174, "mean_absolute_difference_as_percent_of_the_mean_size": 17.8, "mean_absolute_difference_in_changes_between_members_as_percent_of_their_mean_size": 22.6}, "LAK against r²SCAN": {"on_each_member's_sign": {"agree": 35, "disagree": 0}, "on_each_pair's_order": {"agree": 569, "disagree": 3, "too_close_to_tell": 23}, "mean_difference": 0.141, "mean_absolute_difference_as_percent_of_the_mean_size": 11.9, "mean_absolute_difference_in_changes_between_members_as_percent_of_their_mean_size": 14.4}, "LDA against r²SCAN": {"on_each_member's_sign": {"agree": 4, "disagree": 0}, "on_each_pair's_order": {"agree": 2, "disagree": 4}, "mean_difference": -0.0203, "mean_absolute_difference_as_percent_of_the_mean_size": 46.4, "mean_absolute_difference_in_changes_between_members_as_percent_of_their_mean_size": 207.9}}}]}